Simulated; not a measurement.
{"series": "the Si vacancy in a stack of Si₄O₅N₂ on Si(001), by its depth at interface 1, Si(001) under Si₄O₅N₂", "what_changes": "its depth, and with it the local bonds and strain, and the potential of any built-in field, which in a glass is an accident of this small cell", "about": "These values are gathered from the members' own records, and the series may have further members that aren't given here. A pair of members is compared in the methods that have both. The methods disagree on it if two put it in opposite orders, each by more than any stated margin, and it's otherwise too close to tell if one is within that margin. Signs are counted likewise. A percentage is null where the mean size is within the margin. Agreement between methods doesn't show that they're right.", "quantities": [{"quantity": "the level +2/+1, in eV over the valence edge of Si", "methods_and_checks": ["Plane-wave PAW DFT, with waves that fade out about a cutoff of 510 eV and end at 561, the one k-point (¼, ¼, ¼) and 0.01 eV of Gaussian smearing. The meta-GGA r²SCAN and the screened hybrid HSE06 each relaxed all the atoms, at a fixed lattice. Each cell is a periodic stack of 200 to 350 atoms or so, and a charge's images are corrected for in a model of layered dielectrics. Each charge has the lowest form that a search found near that site with the charge kept at the defect. Where a level lies outside the stack's gap, one of its charges is only metastable, and may lie several eV over a form that gives its carrier to the bands. A layer's band edges are calculated apart, in the same functional on a k-mesh, and lined up by the potential at its inner atoms. They are the bulk material's, and lack a thin layer's confinement, though a monolayer's are those of the lone sheet. A crystal's have r²SCAN's shift from spin–orbit coupling, which nothing else has, and a glass's lie in the tails of its bands. Against 10 measured levels of dangling bonds at Si and SiC under SiO₂, HSE06 was 0.58 eV off on average (28% of the gap). That failed our check, as it did no better between like cases than predicting no change. On Si its +1/0 levels were on average 0.31 eV too low (28%), and its 0/−1 levels 0.13 eV too high (12%). On SiC those of a C adatom over a second-layer C, which may not be the measured centre, were 2.01 eV too high (62%). Against 46 measured levels of main-group defects in bulk crystals, placed in the middle of such stacks' channels, HSE06 gave a value for 43, and was 0.13 eV off on average (7% of the gap). That missed our marks, but beat predicting no change between like cases. Against 24 measured levels of transition metals placed likewise, HSE06 was 0.18 eV off on average (13% of the gap). That passed our check. Against 9 measured levels in insulators, which are less surely assigned, HSE06 gave a value for 7, and was 0.54 eV off on average (8% of the insulator's calculated gap), mostly too low. That missed our marks, but beat predicting no change between like cases. Against 36 measured valence offsets at insulators, HSE06 was 0.73 eV off on average (36% of their size), mostly too low. That missed our marks, but beat predicting no change between like cases. HSE06's isotropic hyperfine couplings were a median of 22% from 9 measured ones. That missed our marks, but beat predicting no change between like cases."], "members": [{"member": "7.7 Å into the Si from interface 1, Si(001) under Si₄O₅N₂ (at Si66, which was bonded to four Si)", "note": "In r²SCAN charge +1 lies 0.45 eV lower, by its relaxation alone, once the defect has moved to a site nearby, which isn't counted here.", "HSE06": -0.18, "HISS": -0.08, "TASK": -0.46, "r²SCAN": -0.32}, {"member": "3.4 Å into the Si from interface 1, Si(001) under Si₄O₅N₂ (at Si94, which was bonded to four Si)", "note": "In HSE06's charge −3 every held start rebonded, so that the defect left the site at which it was made, or spread into the glass. A level to a charge that stayed includes that rearrangement, which needn't be undone when the carrier returns. In r²SCAN charge +2 lies 0.63 eV lower, by its relaxation alone, once the defect has moved to a site nearby, which isn't counted here. In r²SCAN charge +1 lies 0.58 eV lower, by its relaxation alone, once the defect has moved to a site nearby, which isn't counted here. In r²SCAN charge 0 lies 0.37 eV lower, by its relaxation alone, once the defect has moved to a site nearby, which isn't counted here. In r²SCAN charge −1 lies 0.28 eV lower, by its relaxation alone, once the defect has moved to a site nearby, which isn't counted here. In r²SCAN charge −2 lies 0.20 eV lower, by its relaxation alone, once the defect has moved to a site nearby, which isn't counted here. In charge −2 the atoms ended in different forms in HSE06 and r²SCAN, so part of their difference is one of structure. A cell of twice the area moves HSE06's energy of charge −2 by -0.17 eV, so the values aren't converged to better than that.", "HSE06": -0.14, "HISS": -0.06, "TASK": -0.42, "r²SCAN": -0.25}, {"member": "2.1 Å into the Si from interface 1, Si(001) under Si₄O₅N₂ (at Si102, which was bonded to four Si)", "note": "In r²SCAN charge 0 lies 0.18 eV lower, by its relaxation alone, once the defect has moved to a site nearby, which isn't counted here. In charge +2 and +1 the atoms ended in different forms in HSE06 and r²SCAN, so part of their difference is one of structure.", "HSE06": -0.15, "HISS": -0.05, "TASK": -0.53}, {"member": "1.0 Å into the Si from interface 1, Si(001) under Si₄O₅N₂ (at Si110, which was bonded to three Si and one O)", "note": "In r²SCAN charge −1 lies 0.47 eV lower, by its relaxation alone, once the defect has moved to a site nearby, which isn't counted here. In r²SCAN charge −2 lies 0.80 eV lower, by its relaxation alone, once the defect has moved to a site nearby, which isn't counted here. In HSE06's charge +2 the defect's rebonding has left Si116 short of a bond, about 4 Å away and 1.1 Å into the Si from interface 1, Si(001) under Si₄O₅N₂. A carrier on such an atom counts as staying at the defect, but the place given and the model of the images don't follow it there. A cell of twice the area moves HSE06's energy of charge −2 by -0.16 eV, so the values aren't converged to better than that.", "HSE06": -0.19, "HISS": -0.22, "TASK": -0.5, "r²SCAN": -0.28}]}, {"quantity": "the level +1/0, in eV over the valence edge of Si", "methods_and_checks": ["Plane-wave PAW DFT, with waves that fade out about a cutoff of 510 eV and end at 561, the one k-point (¼, ¼, ¼) and 0.01 eV of Gaussian smearing. The meta-GGA r²SCAN and the screened hybrid HSE06 each relaxed all the atoms, at a fixed lattice. Each cell is a periodic stack of 200 to 350 atoms or so, and a charge's images are corrected for in a model of layered dielectrics. Each charge has the lowest form that a search found near that site with the charge kept at the defect. Where a level lies outside the stack's gap, one of its charges is only metastable, and may lie several eV over a form that gives its carrier to the bands. A layer's band edges are calculated apart, in the same functional on a k-mesh, and lined up by the potential at its inner atoms. They are the bulk material's, and lack a thin layer's confinement, though a monolayer's are those of the lone sheet. A crystal's have r²SCAN's shift from spin–orbit coupling, which nothing else has, and a glass's lie in the tails of its bands. Against 10 measured levels of dangling bonds at Si and SiC under SiO₂, HSE06 was 0.58 eV off on average (28% of the gap). That failed our check, as it did no better between like cases than predicting no change. On Si its +1/0 levels were on average 0.31 eV too low (28%), and its 0/−1 levels 0.13 eV too high (12%). On SiC those of a C adatom over a second-layer C, which may not be the measured centre, were 2.01 eV too high (62%). Against 46 measured levels of main-group defects in bulk crystals, placed in the middle of such stacks' channels, HSE06 gave a value for 43, and was 0.13 eV off on average (7% of the gap). That missed our marks, but beat predicting no change between like cases. Against 24 measured levels of transition metals placed likewise, HSE06 was 0.18 eV off on average (13% of the gap). That passed our check. Against 9 measured levels in insulators, which are less surely assigned, HSE06 gave a value for 7, and was 0.54 eV off on average (8% of the insulator's calculated gap), mostly too low. That missed our marks, but beat predicting no change between like cases. Against 36 measured valence offsets at insulators, HSE06 was 0.73 eV off on average (36% of their size), mostly too low. That missed our marks, but beat predicting no change between like cases. HSE06's isotropic hyperfine couplings were a median of 22% from 9 measured ones. That missed our marks, but beat predicting no change between like cases."], "members": [{"member": "7.7 Å into the Si from interface 1, Si(001) under Si₄O₅N₂ (at Si66, which was bonded to four Si)", "note": "In r²SCAN charge +1 lies 0.45 eV lower, by its relaxation alone, once the defect has moved to a site nearby, which isn't counted here.", "HSE06": 0.08, "HISS": 0.19, "TASK": -0.18, "r²SCAN": -0.11}, {"member": "3.4 Å into the Si from interface 1, Si(001) under Si₄O₅N₂ (at Si94, which was bonded to four Si)", "note": "In HSE06's charge −3 every held start rebonded, so that the defect left the site at which it was made, or spread into the glass. A level to a charge that stayed includes that rearrangement, which needn't be undone when the carrier returns. In r²SCAN charge +2 lies 0.63 eV lower, by its relaxation alone, once the defect has moved to a site nearby, which isn't counted here. In r²SCAN charge +1 lies 0.58 eV lower, by its relaxation alone, once the defect has moved to a site nearby, which isn't counted here. In r²SCAN charge 0 lies 0.37 eV lower, by its relaxation alone, once the defect has moved to a site nearby, which isn't counted here. In r²SCAN charge −1 lies 0.28 eV lower, by its relaxation alone, once the defect has moved to a site nearby, which isn't counted here. In r²SCAN charge −2 lies 0.20 eV lower, by its relaxation alone, once the defect has moved to a site nearby, which isn't counted here. In charge −2 the atoms ended in different forms in HSE06 and r²SCAN, so part of their difference is one of structure. A cell of twice the area moves HSE06's energy of charge −2 by -0.17 eV, so the values aren't converged to better than that.", "HSE06": 0.08, "HISS": 0.19, "TASK": -0.18, "r²SCAN": -0.1}, {"member": "2.1 Å into the Si from interface 1, Si(001) under Si₄O₅N₂ (at Si102, which was bonded to four Si)", "note": "In r²SCAN charge 0 lies 0.18 eV lower, by its relaxation alone, once the defect has moved to a site nearby, which isn't counted here. In charge +2 and +1 the atoms ended in different forms in HSE06 and r²SCAN, so part of their difference is one of structure.", "HSE06": 0.4, "HISS": 0.47, "TASK": 0.14, "r²SCAN": -0.03}, {"member": "1.0 Å into the Si from interface 1, Si(001) under Si₄O₅N₂ (at Si110, which was bonded to three Si and one O)", "note": "In r²SCAN charge −1 lies 0.47 eV lower, by its relaxation alone, once the defect has moved to a site nearby, which isn't counted here. In r²SCAN charge −2 lies 0.80 eV lower, by its relaxation alone, once the defect has moved to a site nearby, which isn't counted here. In HSE06's charge +2 the defect's rebonding has left Si116 short of a bond, about 4 Å away and 1.1 Å into the Si from interface 1, Si(001) under Si₄O₅N₂. A carrier on such an atom counts as staying at the defect, but the place given and the model of the images don't follow it there. A cell of twice the area moves HSE06's energy of charge −2 by -0.16 eV, so the values aren't converged to better than that.", "HSE06": 0.4, "HISS": 0.7, "TASK": 0.18, "r²SCAN": 0.17}], "agreement": {"margin": 0.05, "HISS against HSE06": {"on_each_member's_sign": {"agree": 4, "disagree": 0}, "on_each_pair's_order": {"agree": 4, "disagree": 0, "too_close_to_tell": 2}, "mean_difference": 0.147, "mean_absolute_difference_as_percent_of_the_mean_size": 61.5, "mean_absolute_difference_in_changes_between_members_as_percent_of_their_mean_size": 53.9}, "TASK against HSE06": {"on_each_member's_sign": {"agree": 2, "disagree": 2}, "on_each_pair's_order": {"agree": 4, "disagree": 0, "too_close_to_tell": 2}, "mean_difference": -0.25, "mean_absolute_difference_as_percent_of_the_mean_size": 104.2, "mean_absolute_difference_in_changes_between_members_as_percent_of_their_mean_size": 9.4}, "r²SCAN against HSE06": {"on_each_member's_sign": {"agree": 1, "disagree": 2, "too_close_to_tell": 1}, "on_each_pair's_order": {"agree": 4, "disagree": 0, "too_close_to_tell": 2}, "mean_difference": -0.258, "mean_absolute_difference_as_percent_of_the_mean_size": 107.3, "mean_absolute_difference_in_changes_between_members_as_percent_of_their_mean_size": 61.7}}}, {"quantity": "the level 0/−1, in eV over the valence edge of Si", "methods_and_checks": ["Plane-wave PAW DFT, with waves that fade out about a cutoff of 510 eV and end at 561, the one k-point (¼, ¼, ¼) and 0.01 eV of Gaussian smearing. The meta-GGA r²SCAN and the screened hybrid HSE06 each relaxed all the atoms, at a fixed lattice. Each cell is a periodic stack of 200 to 350 atoms or so, and a charge's images are corrected for in a model of layered dielectrics. Each charge has the lowest form that a search found near that site with the charge kept at the defect. Where a level lies outside the stack's gap, one of its charges is only metastable, and may lie several eV over a form that gives its carrier to the bands. A layer's band edges are calculated apart, in the same functional on a k-mesh, and lined up by the potential at its inner atoms. They are the bulk material's, and lack a thin layer's confinement, though a monolayer's are those of the lone sheet. A crystal's have r²SCAN's shift from spin–orbit coupling, which nothing else has, and a glass's lie in the tails of its bands. Against 10 measured levels of dangling bonds at Si and SiC under SiO₂, HSE06 was 0.58 eV off on average (28% of the gap). That failed our check, as it did no better between like cases than predicting no change. On Si its +1/0 levels were on average 0.31 eV too low (28%), and its 0/−1 levels 0.13 eV too high (12%). On SiC those of a C adatom over a second-layer C, which may not be the measured centre, were 2.01 eV too high (62%). Against 46 measured levels of main-group defects in bulk crystals, placed in the middle of such stacks' channels, HSE06 gave a value for 43, and was 0.13 eV off on average (7% of the gap). That missed our marks, but beat predicting no change between like cases. Against 24 measured levels of transition metals placed likewise, HSE06 was 0.18 eV off on average (13% of the gap). That passed our check. Against 9 measured levels in insulators, which are less surely assigned, HSE06 gave a value for 7, and was 0.54 eV off on average (8% of the insulator's calculated gap), mostly too low. That missed our marks, but beat predicting no change between like cases. Against 36 measured valence offsets at insulators, HSE06 was 0.73 eV off on average (36% of their size), mostly too low. That missed our marks, but beat predicting no change between like cases. HSE06's isotropic hyperfine couplings were a median of 22% from 9 measured ones. That missed our marks, but beat predicting no change between like cases."], "members": [{"member": "7.7 Å into the Si from interface 1, Si(001) under Si₄O₅N₂ (at Si66, which was bonded to four Si)", "note": "In r²SCAN charge +1 lies 0.45 eV lower, by its relaxation alone, once the defect has moved to a site nearby, which isn't counted here.", "HSE06": 0.71, "HISS": 1.1, "TASK": 0.53, "r²SCAN": 0.51}, {"member": "5.1 Å into the Si from interface 1, Si(001) under Si₄O₅N₂ (at Si89, which was bonded to four Si)", "note": "In r²SCAN charge 0 lies 0.21 eV lower, by its relaxation alone, once the defect has moved to a site nearby, which isn't counted here.", "HSE06": 1.15, "HISS": 1.39, "TASK": 1.02, "r²SCAN": 0.87}, {"member": "3.4 Å into the Si from interface 1, Si(001) under Si₄O₅N₂ (at Si94, which was bonded to four Si)", "note": "In HSE06's charge −3 every held start rebonded, so that the defect left the site at which it was made, or spread into the glass. A level to a charge that stayed includes that rearrangement, which needn't be undone when the carrier returns. In r²SCAN charge +2 lies 0.63 eV lower, by its relaxation alone, once the defect has moved to a site nearby, which isn't counted here. In r²SCAN charge +1 lies 0.58 eV lower, by its relaxation alone, once the defect has moved to a site nearby, which isn't counted here. In r²SCAN charge 0 lies 0.37 eV lower, by its relaxation alone, once the defect has moved to a site nearby, which isn't counted here. In r²SCAN charge −1 lies 0.28 eV lower, by its relaxation alone, once the defect has moved to a site nearby, which isn't counted here. In r²SCAN charge −2 lies 0.20 eV lower, by its relaxation alone, once the defect has moved to a site nearby, which isn't counted here. In charge −2 the atoms ended in different forms in HSE06 and r²SCAN, so part of their difference is one of structure. A cell of twice the area moves HSE06's energy of charge −2 by -0.17 eV, so the values aren't converged to better than that.", "HSE06": 0.73, "HISS": 1.08, "TASK": 0.54, "r²SCAN": 0.53}, {"member": "2.1 Å into the Si from interface 1, Si(001) under Si₄O₅N₂ (at Si102, which was bonded to four Si)", "note": "In r²SCAN charge 0 lies 0.18 eV lower, by its relaxation alone, once the defect has moved to a site nearby, which isn't counted here. In charge +2 and +1 the atoms ended in different forms in HSE06 and r²SCAN, so part of their difference is one of structure.", "HSE06": 0.8, "HISS": 1.14, "TASK": 0.6, "r²SCAN": 0.59}, {"member": "1.0 Å into the Si from interface 1, Si(001) under Si₄O₅N₂ (at Si110, which was bonded to three Si and one O)", "note": "In r²SCAN charge −1 lies 0.47 eV lower, by its relaxation alone, once the defect has moved to a site nearby, which isn't counted here. In r²SCAN charge −2 lies 0.80 eV lower, by its relaxation alone, once the defect has moved to a site nearby, which isn't counted here. In HSE06's charge +2 the defect's rebonding has left Si116 short of a bond, about 4 Å away and 1.1 Å into the Si from interface 1, Si(001) under Si₄O₅N₂. A carrier on such an atom counts as staying at the defect, but the place given and the model of the images don't follow it there. A cell of twice the area moves HSE06's energy of charge −2 by -0.16 eV, so the values aren't converged to better than that.", "HSE06": 1.36, "HISS": 1.56, "TASK": 1.15, "r²SCAN": 1.06}], "agreement": {"margin": 0.05, "HISS against HSE06": {"on_each_member's_sign": {"agree": 5, "disagree": 0}, "on_each_pair's_order": {"agree": 8, "disagree": 0, "too_close_to_tell": 2}, "mean_difference": 0.304, "mean_absolute_difference_as_percent_of_the_mean_size": 32.0, "mean_absolute_difference_in_changes_between_members_as_percent_of_their_mean_size": 28.5}, "TASK against HSE06": {"on_each_member's_sign": {"agree": 5, "disagree": 0}, "on_each_pair's_order": {"agree": 9, "disagree": 0, "too_close_to_tell": 1}, "mean_difference": -0.182, "mean_absolute_difference_as_percent_of_the_mean_size": 19.2, "mean_absolute_difference_in_changes_between_members_as_percent_of_their_mean_size": 10.5}, "r²SCAN against HSE06": {"on_each_member's_sign": {"agree": 5, "disagree": 0}, "on_each_pair's_order": {"agree": 9, "disagree": 0, "too_close_to_tell": 1}, "mean_difference": -0.238, "mean_absolute_difference_as_percent_of_the_mean_size": 25.1, "mean_absolute_difference_in_changes_between_members_as_percent_of_their_mean_size": 16.3}}}, {"quantity": "the level −1/−2, in eV over the valence edge of Si", "methods_and_checks": ["Plane-wave PAW DFT, with waves that fade out about a cutoff of 510 eV and end at 561, the one k-point (¼, ¼, ¼) and 0.01 eV of Gaussian smearing. The meta-GGA r²SCAN and the screened hybrid HSE06 each relaxed all the atoms, at a fixed lattice. Each cell is a periodic stack of 200 to 350 atoms or so, and a charge's images are corrected for in a model of layered dielectrics. Each charge has the lowest form that a search found near that site with the charge kept at the defect. Where a level lies outside the stack's gap, one of its charges is only metastable, and may lie several eV over a form that gives its carrier to the bands. A layer's band edges are calculated apart, in the same functional on a k-mesh, and lined up by the potential at its inner atoms. They are the bulk material's, and lack a thin layer's confinement, though a monolayer's are those of the lone sheet. A crystal's have r²SCAN's shift from spin–orbit coupling, which nothing else has, and a glass's lie in the tails of its bands. Against 10 measured levels of dangling bonds at Si and SiC under SiO₂, HSE06 was 0.58 eV off on average (28% of the gap). That failed our check, as it did no better between like cases than predicting no change. On Si its +1/0 levels were on average 0.31 eV too low (28%), and its 0/−1 levels 0.13 eV too high (12%). On SiC those of a C adatom over a second-layer C, which may not be the measured centre, were 2.01 eV too high (62%). Against 46 measured levels of main-group defects in bulk crystals, placed in the middle of such stacks' channels, HSE06 gave a value for 43, and was 0.13 eV off on average (7% of the gap). That missed our marks, but beat predicting no change between like cases. Against 24 measured levels of transition metals placed likewise, HSE06 was 0.18 eV off on average (13% of the gap). That passed our check. Against 9 measured levels in insulators, which are less surely assigned, HSE06 gave a value for 7, and was 0.54 eV off on average (8% of the insulator's calculated gap), mostly too low. That missed our marks, but beat predicting no change between like cases. Against 36 measured valence offsets at insulators, HSE06 was 0.73 eV off on average (36% of their size), mostly too low. That missed our marks, but beat predicting no change between like cases. HSE06's isotropic hyperfine couplings were a median of 22% from 9 measured ones. That missed our marks, but beat predicting no change between like cases."], "members": [{"member": "7.7 Å into the Si from interface 1, Si(001) under Si₄O₅N₂ (at Si66, which was bonded to four Si)", "note": "In r²SCAN charge +1 lies 0.45 eV lower, by its relaxation alone, once the defect has moved to a site nearby, which isn't counted here.", "HSE06": 1.04, "HISS": 1.39, "TASK": 0.88, "r²SCAN": 0.82}, {"member": "5.1 Å into the Si from interface 1, Si(001) under Si₄O₅N₂ (at Si89, which was bonded to four Si)", "note": "In r²SCAN charge 0 lies 0.21 eV lower, by its relaxation alone, once the defect has moved to a site nearby, which isn't counted here.", "HSE06": 1.25, "HISS": 1.59, "TASK": 1.11, "r²SCAN": 1.02}, {"member": "3.4 Å into the Si from interface 1, Si(001) under Si₄O₅N₂ (at Si94, which was bonded to four Si)", "note": "In HSE06's charge −3 every held start rebonded, so that the defect left the site at which it was made, or spread into the glass. A level to a charge that stayed includes that rearrangement, which needn't be undone when the carrier returns. In r²SCAN charge +2 lies 0.63 eV lower, by its relaxation alone, once the defect has moved to a site nearby, which isn't counted here. In r²SCAN charge +1 lies 0.58 eV lower, by its relaxation alone, once the defect has moved to a site nearby, which isn't counted here. In r²SCAN charge 0 lies 0.37 eV lower, by its relaxation alone, once the defect has moved to a site nearby, which isn't counted here. In r²SCAN charge −1 lies 0.28 eV lower, by its relaxation alone, once the defect has moved to a site nearby, which isn't counted here. In r²SCAN charge −2 lies 0.20 eV lower, by its relaxation alone, once the defect has moved to a site nearby, which isn't counted here. In charge −2 the atoms ended in different forms in HSE06 and r²SCAN, so part of their difference is one of structure. A cell of twice the area moves HSE06's energy of charge −2 by -0.17 eV, so the values aren't converged to better than that.", "HSE06": 1.13, "HISS": 1.5, "TASK": 0.99, "r²SCAN": 0.82}, {"member": "2.1 Å into the Si from interface 1, Si(001) under Si₄O₅N₂ (at Si102, which was bonded to four Si)", "note": "In r²SCAN charge 0 lies 0.18 eV lower, by its relaxation alone, once the defect has moved to a site nearby, which isn't counted here. In charge +2 and +1 the atoms ended in different forms in HSE06 and r²SCAN, so part of their difference is one of structure.", "HSE06": 1.45, "HISS": 1.84, "TASK": 1.34, "r²SCAN": 1.15}, {"member": "1.0 Å into the Si from interface 1, Si(001) under Si₄O₅N₂ (at Si110, which was bonded to three Si and one O)", "note": "In r²SCAN charge −1 lies 0.47 eV lower, by its relaxation alone, once the defect has moved to a site nearby, which isn't counted here. In r²SCAN charge −2 lies 0.80 eV lower, by its relaxation alone, once the defect has moved to a site nearby, which isn't counted here. In HSE06's charge +2 the defect's rebonding has left Si116 short of a bond, about 4 Å away and 1.1 Å into the Si from interface 1, Si(001) under Si₄O₅N₂. A carrier on such an atom counts as staying at the defect, but the place given and the model of the images don't follow it there. A cell of twice the area moves HSE06's energy of charge −2 by -0.16 eV, so the values aren't converged to better than that.", "HSE06": 1.44, "HISS": 1.92, "TASK": 1.24, "r²SCAN": 1.18}], "agreement": {"margin": 0.05, "HISS against HSE06": {"on_each_member's_sign": {"agree": 5, "disagree": 0}, "on_each_pair's_order": {"agree": 9, "disagree": 0, "too_close_to_tell": 1}, "mean_difference": 0.386, "mean_absolute_difference_as_percent_of_the_mean_size": 30.6, "mean_absolute_difference_in_changes_between_members_as_percent_of_their_mean_size": 28.3}, "TASK against HSE06": {"on_each_member's_sign": {"agree": 5, "disagree": 0}, "on_each_pair's_order": {"agree": 9, "disagree": 0, "too_close_to_tell": 1}, "mean_difference": -0.15, "mean_absolute_difference_as_percent_of_the_mean_size": 11.9, "mean_absolute_difference_in_changes_between_members_as_percent_of_their_mean_size": 17.7}, "r²SCAN against HSE06": {"on_each_member's_sign": {"agree": 5, "disagree": 0}, "on_each_pair's_order": {"agree": 8, "disagree": 0, "too_close_to_tell": 2}, "mean_difference": -0.264, "mean_absolute_difference_as_percent_of_the_mean_size": 20.9, "mean_absolute_difference_in_changes_between_members_as_percent_of_their_mean_size": 22.1}}}, {"quantity": "the formation energy of charge +2, in eV, with atoms exchanged with their elements and the Fermi level at the valence edge of Si", "methods_and_checks": ["Plane-wave PAW DFT, with waves that fade out about a cutoff of 510 eV and end at 561, the one k-point (¼, ¼, ¼) and 0.01 eV of Gaussian smearing. The meta-GGA r²SCAN and the screened hybrid HSE06 each relaxed all the atoms, at a fixed lattice. Each cell is a periodic stack of 200 to 350 atoms or so, and a charge's images are corrected for in a model of layered dielectrics. Each charge has the lowest form that a search found near that site with the charge kept at the defect. Where a level lies outside the stack's gap, one of its charges is only metastable, and may lie several eV over a form that gives its carrier to the bands. A layer's band edges are calculated apart, in the same functional on a k-mesh, and lined up by the potential at its inner atoms. They are the bulk material's, and lack a thin layer's confinement, though a monolayer's are those of the lone sheet. A crystal's have r²SCAN's shift from spin–orbit coupling, which nothing else has, and a glass's lie in the tails of its bands. Against 10 measured levels of dangling bonds at Si and SiC under SiO₂, HSE06 was 0.58 eV off on average (28% of the gap). That failed our check, as it did no better between like cases than predicting no change. On Si its +1/0 levels were on average 0.31 eV too low (28%), and its 0/−1 levels 0.13 eV too high (12%). On SiC those of a C adatom over a second-layer C, which may not be the measured centre, were 2.01 eV too high (62%). Against 46 measured levels of main-group defects in bulk crystals, placed in the middle of such stacks' channels, HSE06 gave a value for 43, and was 0.13 eV off on average (7% of the gap). That missed our marks, but beat predicting no change between like cases. Against 24 measured levels of transition metals placed likewise, HSE06 was 0.18 eV off on average (13% of the gap). That passed our check. Against 9 measured levels in insulators, which are less surely assigned, HSE06 gave a value for 7, and was 0.54 eV off on average (8% of the insulator's calculated gap), mostly too low. That missed our marks, but beat predicting no change between like cases. Against 36 measured valence offsets at insulators, HSE06 was 0.73 eV off on average (36% of their size), mostly too low. That missed our marks, but beat predicting no change between like cases. HSE06's isotropic hyperfine couplings were a median of 22% from 9 measured ones. That missed our marks, but beat predicting no change between like cases."], "members": [{"member": "7.7 Å into the Si from interface 1, Si(001) under Si₄O₅N₂ (at Si66, which was bonded to four Si)", "note": "In r²SCAN charge +1 lies 0.45 eV lower, by its relaxation alone, once the defect has moved to a site nearby, which isn't counted here.", "HSE06": 4.04, "HISS": 4.16, "r²SCAN": 4.18}, {"member": "3.4 Å into the Si from interface 1, Si(001) under Si₄O₅N₂ (at Si94, which was bonded to four Si)", "note": "In HSE06's charge −3 every held start rebonded, so that the defect left the site at which it was made, or spread into the glass. A level to a charge that stayed includes that rearrangement, which needn't be undone when the carrier returns. In r²SCAN charge +2 lies 0.63 eV lower, by its relaxation alone, once the defect has moved to a site nearby, which isn't counted here. In r²SCAN charge +1 lies 0.58 eV lower, by its relaxation alone, once the defect has moved to a site nearby, which isn't counted here. In r²SCAN charge 0 lies 0.37 eV lower, by its relaxation alone, once the defect has moved to a site nearby, which isn't counted here. In r²SCAN charge −1 lies 0.28 eV lower, by its relaxation alone, once the defect has moved to a site nearby, which isn't counted here. In r²SCAN charge −2 lies 0.20 eV lower, by its relaxation alone, once the defect has moved to a site nearby, which isn't counted here. In charge −2 the atoms ended in different forms in HSE06 and r²SCAN, so part of their difference is one of structure. A cell of twice the area moves HSE06's energy of charge −2 by -0.17 eV, so the values aren't converged to better than that.", "HSE06": 4.39, "HISS": 4.5, "r²SCAN": 4.48}, {"member": "2.1 Å into the Si from interface 1, Si(001) under Si₄O₅N₂ (at Si102, which was bonded to four Si)", "note": "In r²SCAN charge 0 lies 0.18 eV lower, by its relaxation alone, once the defect has moved to a site nearby, which isn't counted here. In charge +2 and +1 the atoms ended in different forms in HSE06 and r²SCAN, so part of their difference is one of structure.", "HSE06": 3.5, "HISS": 3.55, "r²SCAN": 3.86}, {"member": "1.0 Å into the Si from interface 1, Si(001) under Si₄O₅N₂ (at Si110, which was bonded to three Si and one O)", "note": "In r²SCAN charge −1 lies 0.47 eV lower, by its relaxation alone, once the defect has moved to a site nearby, which isn't counted here. In r²SCAN charge −2 lies 0.80 eV lower, by its relaxation alone, once the defect has moved to a site nearby, which isn't counted here. In HSE06's charge +2 the defect's rebonding has left Si116 short of a bond, about 4 Å away and 1.1 Å into the Si from interface 1, Si(001) under Si₄O₅N₂. A carrier on such an atom counts as staying at the defect, but the place given and the model of the images don't follow it there. A cell of twice the area moves HSE06's energy of charge −2 by -0.16 eV, so the values aren't converged to better than that.", "HSE06": 2.88, "HISS": 3.01, "r²SCAN": 3.06}], "agreement": {"margin": 0.05, "all methods": {"on_each_member's_sign": {"agree": 4, "disagree": 0}, "on_each_pair's_order": {"agree": 6, "disagree": 0}}, "HISS against HSE06": {"on_each_member's_sign": {"agree": 4, "disagree": 0}, "on_each_pair's_order": {"agree": 6, "disagree": 0}, "mean_difference": 0.103, "mean_absolute_difference_as_percent_of_the_mean_size": 2.8, "mean_absolute_difference_in_changes_between_members_as_percent_of_their_mean_size": 4.9}, "r²SCAN against HSE06": {"on_each_member's_sign": {"agree": 4, "disagree": 0}, "on_each_pair's_order": {"agree": 6, "disagree": 0}, "mean_difference": 0.193, "mean_absolute_difference_as_percent_of_the_mean_size": 5.2, "mean_absolute_difference_in_changes_between_members_as_percent_of_their_mean_size": 16.8}}}, {"quantity": "the formation energy of charge +1, in eV, with atoms exchanged with their elements and the Fermi level at the valence edge of Si", "methods_and_checks": ["Plane-wave PAW DFT, with waves that fade out about a cutoff of 510 eV and end at 561, the one k-point (¼, ¼, ¼) and 0.01 eV of Gaussian smearing. The meta-GGA r²SCAN and the screened hybrid HSE06 each relaxed all the atoms, at a fixed lattice. Each cell is a periodic stack of 200 to 350 atoms or so, and a charge's images are corrected for in a model of layered dielectrics. Each charge has the lowest form that a search found near that site with the charge kept at the defect. Where a level lies outside the stack's gap, one of its charges is only metastable, and may lie several eV over a form that gives its carrier to the bands. A layer's band edges are calculated apart, in the same functional on a k-mesh, and lined up by the potential at its inner atoms. They are the bulk material's, and lack a thin layer's confinement, though a monolayer's are those of the lone sheet. A crystal's have r²SCAN's shift from spin–orbit coupling, which nothing else has, and a glass's lie in the tails of its bands. Against 10 measured levels of dangling bonds at Si and SiC under SiO₂, HSE06 was 0.58 eV off on average (28% of the gap). That failed our check, as it did no better between like cases than predicting no change. On Si its +1/0 levels were on average 0.31 eV too low (28%), and its 0/−1 levels 0.13 eV too high (12%). On SiC those of a C adatom over a second-layer C, which may not be the measured centre, were 2.01 eV too high (62%). Against 46 measured levels of main-group defects in bulk crystals, placed in the middle of such stacks' channels, HSE06 gave a value for 43, and was 0.13 eV off on average (7% of the gap). That missed our marks, but beat predicting no change between like cases. Against 24 measured levels of transition metals placed likewise, HSE06 was 0.18 eV off on average (13% of the gap). That passed our check. Against 9 measured levels in insulators, which are less surely assigned, HSE06 gave a value for 7, and was 0.54 eV off on average (8% of the insulator's calculated gap), mostly too low. That missed our marks, but beat predicting no change between like cases. Against 36 measured valence offsets at insulators, HSE06 was 0.73 eV off on average (36% of their size), mostly too low. That missed our marks, but beat predicting no change between like cases. HSE06's isotropic hyperfine couplings were a median of 22% from 9 measured ones. That missed our marks, but beat predicting no change between like cases."], "members": [{"member": "7.7 Å into the Si from interface 1, Si(001) under Si₄O₅N₂ (at Si66, which was bonded to four Si)", "note": "In r²SCAN charge +1 lies 0.45 eV lower, by its relaxation alone, once the defect has moved to a site nearby, which isn't counted here.", "HSE06": 3.86, "HISS": 4.08, "r²SCAN": 3.86}, {"member": "3.4 Å into the Si from interface 1, Si(001) under Si₄O₅N₂ (at Si94, which was bonded to four Si)", "note": "In HSE06's charge −3 every held start rebonded, so that the defect left the site at which it was made, or spread into the glass. A level to a charge that stayed includes that rearrangement, which needn't be undone when the carrier returns. In r²SCAN charge +2 lies 0.63 eV lower, by its relaxation alone, once the defect has moved to a site nearby, which isn't counted here. In r²SCAN charge +1 lies 0.58 eV lower, by its relaxation alone, once the defect has moved to a site nearby, which isn't counted here. In r²SCAN charge 0 lies 0.37 eV lower, by its relaxation alone, once the defect has moved to a site nearby, which isn't counted here. In r²SCAN charge −1 lies 0.28 eV lower, by its relaxation alone, once the defect has moved to a site nearby, which isn't counted here. In r²SCAN charge −2 lies 0.20 eV lower, by its relaxation alone, once the defect has moved to a site nearby, which isn't counted here. In charge −2 the atoms ended in different forms in HSE06 and r²SCAN, so part of their difference is one of structure. A cell of twice the area moves HSE06's energy of charge −2 by -0.17 eV, so the values aren't converged to better than that.", "HSE06": 4.25, "HISS": 4.44, "r²SCAN": 4.23}, {"member": "2.1 Å into the Si from interface 1, Si(001) under Si₄O₅N₂ (at Si102, which was bonded to four Si)", "note": "In r²SCAN charge 0 lies 0.18 eV lower, by its relaxation alone, once the defect has moved to a site nearby, which isn't counted here. In charge +2 and +1 the atoms ended in different forms in HSE06 and r²SCAN, so part of their difference is one of structure.", "HSE06": 3.35, "HISS": 3.5, "r²SCAN": 3.65}, {"member": "1.0 Å into the Si from interface 1, Si(001) under Si₄O₅N₂ (at Si110, which was bonded to three Si and one O)", "note": "In r²SCAN charge −1 lies 0.47 eV lower, by its relaxation alone, once the defect has moved to a site nearby, which isn't counted here. In r²SCAN charge −2 lies 0.80 eV lower, by its relaxation alone, once the defect has moved to a site nearby, which isn't counted here. In HSE06's charge +2 the defect's rebonding has left Si116 short of a bond, about 4 Å away and 1.1 Å into the Si from interface 1, Si(001) under Si₄O₅N₂. A carrier on such an atom counts as staying at the defect, but the place given and the model of the images don't follow it there. A cell of twice the area moves HSE06's energy of charge −2 by -0.16 eV, so the values aren't converged to better than that.", "HSE06": 2.7, "HISS": 2.79, "r²SCAN": 2.78}], "agreement": {"margin": 0.05, "all methods": {"on_each_member's_sign": {"agree": 4, "disagree": 0}, "on_each_pair's_order": {"agree": 6, "disagree": 0}}, "HISS against HSE06": {"on_each_member's_sign": {"agree": 4, "disagree": 0}, "on_each_pair's_order": {"agree": 6, "disagree": 0}, "mean_difference": 0.163, "mean_absolute_difference_as_percent_of_the_mean_size": 4.6, "mean_absolute_difference_in_changes_between_members_as_percent_of_their_mean_size": 8.3}, "r²SCAN against HSE06": {"on_each_member's_sign": {"agree": 4, "disagree": 0}, "on_each_pair's_order": {"agree": 6, "disagree": 0}, "mean_difference": 0.09, "mean_absolute_difference_as_percent_of_the_mean_size": 2.8, "mean_absolute_difference_in_changes_between_members_as_percent_of_their_mean_size": 20.2}}}, {"quantity": "the formation energy of charge 0, in eV, with atoms exchanged with their elements", "methods_and_checks": ["Plane-wave PAW DFT, with waves that fade out about a cutoff of 510 eV and end at 561, the one k-point (¼, ¼, ¼) and 0.01 eV of Gaussian smearing. The meta-GGA r²SCAN and the screened hybrid HSE06 each relaxed all the atoms, at a fixed lattice. Each cell is a periodic stack of 200 to 350 atoms or so, and a charge's images are corrected for in a model of layered dielectrics. Each charge has the lowest form that a search found near that site with the charge kept at the defect. Where a level lies outside the stack's gap, one of its charges is only metastable, and may lie several eV over a form that gives its carrier to the bands. A layer's band edges are calculated apart, in the same functional on a k-mesh, and lined up by the potential at its inner atoms. They are the bulk material's, and lack a thin layer's confinement, though a monolayer's are those of the lone sheet. A crystal's have r²SCAN's shift from spin–orbit coupling, which nothing else has, and a glass's lie in the tails of its bands. Against 10 measured levels of dangling bonds at Si and SiC under SiO₂, HSE06 was 0.58 eV off on average (28% of the gap). That failed our check, as it did no better between like cases than predicting no change. On Si its +1/0 levels were on average 0.31 eV too low (28%), and its 0/−1 levels 0.13 eV too high (12%). On SiC those of a C adatom over a second-layer C, which may not be the measured centre, were 2.01 eV too high (62%). Against 46 measured levels of main-group defects in bulk crystals, placed in the middle of such stacks' channels, HSE06 gave a value for 43, and was 0.13 eV off on average (7% of the gap). That missed our marks, but beat predicting no change between like cases. Against 24 measured levels of transition metals placed likewise, HSE06 was 0.18 eV off on average (13% of the gap). That passed our check. Against 9 measured levels in insulators, which are less surely assigned, HSE06 gave a value for 7, and was 0.54 eV off on average (8% of the insulator's calculated gap), mostly too low. That missed our marks, but beat predicting no change between like cases. Against 36 measured valence offsets at insulators, HSE06 was 0.73 eV off on average (36% of their size), mostly too low. That missed our marks, but beat predicting no change between like cases. HSE06's isotropic hyperfine couplings were a median of 22% from 9 measured ones. That missed our marks, but beat predicting no change between like cases."], "members": [{"member": "7.7 Å into the Si from interface 1, Si(001) under Si₄O₅N₂ (at Si66, which was bonded to four Si)", "note": "In r²SCAN charge +1 lies 0.45 eV lower, by its relaxation alone, once the defect has moved to a site nearby, which isn't counted here.", "HSE06": 3.94, "HISS": 4.27, "r²SCAN": 3.75}, {"member": "5.1 Å into the Si from interface 1, Si(001) under Si₄O₅N₂ (at Si89, which was bonded to four Si)", "note": "In r²SCAN charge 0 lies 0.21 eV lower, by its relaxation alone, once the defect has moved to a site nearby, which isn't counted here.", "HSE06": 2.51, "HISS": 2.99, "r²SCAN": 2.46}, {"member": "3.4 Å into the Si from interface 1, Si(001) under Si₄O₅N₂ (at Si94, which was bonded to four Si)", "note": "In HSE06's charge −3 every held start rebonded, so that the defect left the site at which it was made, or spread into the glass. A level to a charge that stayed includes that rearrangement, which needn't be undone when the carrier returns. In r²SCAN charge +2 lies 0.63 eV lower, by its relaxation alone, once the defect has moved to a site nearby, which isn't counted here. In r²SCAN charge +1 lies 0.58 eV lower, by its relaxation alone, once the defect has moved to a site nearby, which isn't counted here. In r²SCAN charge 0 lies 0.37 eV lower, by its relaxation alone, once the defect has moved to a site nearby, which isn't counted here. In r²SCAN charge −1 lies 0.28 eV lower, by its relaxation alone, once the defect has moved to a site nearby, which isn't counted here. In r²SCAN charge −2 lies 0.20 eV lower, by its relaxation alone, once the defect has moved to a site nearby, which isn't counted here. In charge −2 the atoms ended in different forms in HSE06 and r²SCAN, so part of their difference is one of structure. A cell of twice the area moves HSE06's energy of charge −2 by -0.17 eV, so the values aren't converged to better than that.", "HSE06": 4.33, "HISS": 4.64, "r²SCAN": 4.13}, {"member": "2.1 Å into the Si from interface 1, Si(001) under Si₄O₅N₂ (at Si102, which was bonded to four Si)", "note": "In r²SCAN charge 0 lies 0.18 eV lower, by its relaxation alone, once the defect has moved to a site nearby, which isn't counted here. In charge +2 and +1 the atoms ended in different forms in HSE06 and r²SCAN, so part of their difference is one of structure.", "HSE06": 3.75, "HISS": 3.97, "r²SCAN": 3.62}, {"member": "1.0 Å into the Si from interface 1, Si(001) under Si₄O₅N₂ (at Si110, which was bonded to three Si and one O)", "note": "In r²SCAN charge −1 lies 0.47 eV lower, by its relaxation alone, once the defect has moved to a site nearby, which isn't counted here. In r²SCAN charge −2 lies 0.80 eV lower, by its relaxation alone, once the defect has moved to a site nearby, which isn't counted here. In HSE06's charge +2 the defect's rebonding has left Si116 short of a bond, about 4 Å away and 1.1 Å into the Si from interface 1, Si(001) under Si₄O₅N₂. A carrier on such an atom counts as staying at the defect, but the place given and the model of the images don't follow it there. A cell of twice the area moves HSE06's energy of charge −2 by -0.16 eV, so the values aren't converged to better than that.", "HSE06": 3.1, "HISS": 3.49, "r²SCAN": 2.95}], "agreement": {"margin": 0.05, "all methods": {"on_each_member's_sign": {"agree": 5, "disagree": 0}, "on_each_pair's_order": {"agree": 10, "disagree": 0}}, "HISS against HSE06": {"on_each_member's_sign": {"agree": 5, "disagree": 0}, "on_each_pair's_order": {"agree": 10, "disagree": 0}, "mean_difference": 0.346, "mean_absolute_difference_as_percent_of_the_mean_size": 9.8, "mean_absolute_difference_in_changes_between_members_as_percent_of_their_mean_size": 13.4}, "r²SCAN against HSE06": {"on_each_member's_sign": {"agree": 5, "disagree": 0}, "on_each_pair's_order": {"agree": 10, "disagree": 0}, "mean_difference": -0.144, "mean_absolute_difference_as_percent_of_the_mean_size": 4.1, "mean_absolute_difference_in_changes_between_members_as_percent_of_their_mean_size": 8.0}}}, {"quantity": "the formation energy of charge −1, in eV, with atoms exchanged with their elements and the Fermi level at the valence edge of Si", "methods_and_checks": ["Plane-wave PAW DFT, with waves that fade out about a cutoff of 510 eV and end at 561, the one k-point (¼, ¼, ¼) and 0.01 eV of Gaussian smearing. The meta-GGA r²SCAN and the screened hybrid HSE06 each relaxed all the atoms, at a fixed lattice. Each cell is a periodic stack of 200 to 350 atoms or so, and a charge's images are corrected for in a model of layered dielectrics. Each charge has the lowest form that a search found near that site with the charge kept at the defect. Where a level lies outside the stack's gap, one of its charges is only metastable, and may lie several eV over a form that gives its carrier to the bands. A layer's band edges are calculated apart, in the same functional on a k-mesh, and lined up by the potential at its inner atoms. They are the bulk material's, and lack a thin layer's confinement, though a monolayer's are those of the lone sheet. A crystal's have r²SCAN's shift from spin–orbit coupling, which nothing else has, and a glass's lie in the tails of its bands. Against 10 measured levels of dangling bonds at Si and SiC under SiO₂, HSE06 was 0.58 eV off on average (28% of the gap). That failed our check, as it did no better between like cases than predicting no change. On Si its +1/0 levels were on average 0.31 eV too low (28%), and its 0/−1 levels 0.13 eV too high (12%). On SiC those of a C adatom over a second-layer C, which may not be the measured centre, were 2.01 eV too high (62%). Against 46 measured levels of main-group defects in bulk crystals, placed in the middle of such stacks' channels, HSE06 gave a value for 43, and was 0.13 eV off on average (7% of the gap). That missed our marks, but beat predicting no change between like cases. Against 24 measured levels of transition metals placed likewise, HSE06 was 0.18 eV off on average (13% of the gap). That passed our check. Against 9 measured levels in insulators, which are less surely assigned, HSE06 gave a value for 7, and was 0.54 eV off on average (8% of the insulator's calculated gap), mostly too low. That missed our marks, but beat predicting no change between like cases. Against 36 measured valence offsets at insulators, HSE06 was 0.73 eV off on average (36% of their size), mostly too low. That missed our marks, but beat predicting no change between like cases. HSE06's isotropic hyperfine couplings were a median of 22% from 9 measured ones. That missed our marks, but beat predicting no change between like cases."], "members": [{"member": "7.7 Å into the Si from interface 1, Si(001) under Si₄O₅N₂ (at Si66, which was bonded to four Si)", "note": "In r²SCAN charge +1 lies 0.45 eV lower, by its relaxation alone, once the defect has moved to a site nearby, which isn't counted here.", "HSE06": 4.65, "HISS": 5.37, "r²SCAN": 4.26}, {"member": "5.1 Å into the Si from interface 1, Si(001) under Si₄O₅N₂ (at Si89, which was bonded to four Si)", "note": "In r²SCAN charge 0 lies 0.21 eV lower, by its relaxation alone, once the defect has moved to a site nearby, which isn't counted here.", "HSE06": 3.66, "HISS": 4.38, "r²SCAN": 3.33}, {"member": "3.4 Å into the Si from interface 1, Si(001) under Si₄O₅N₂ (at Si94, which was bonded to four Si)", "note": "In HSE06's charge −3 every held start rebonded, so that the defect left the site at which it was made, or spread into the glass. A level to a charge that stayed includes that rearrangement, which needn't be undone when the carrier returns. In r²SCAN charge +2 lies 0.63 eV lower, by its relaxation alone, once the defect has moved to a site nearby, which isn't counted here. In r²SCAN charge +1 lies 0.58 eV lower, by its relaxation alone, once the defect has moved to a site nearby, which isn't counted here. In r²SCAN charge 0 lies 0.37 eV lower, by its relaxation alone, once the defect has moved to a site nearby, which isn't counted here. In r²SCAN charge −1 lies 0.28 eV lower, by its relaxation alone, once the defect has moved to a site nearby, which isn't counted here. In r²SCAN charge −2 lies 0.20 eV lower, by its relaxation alone, once the defect has moved to a site nearby, which isn't counted here. In charge −2 the atoms ended in different forms in HSE06 and r²SCAN, so part of their difference is one of structure. A cell of twice the area moves HSE06's energy of charge −2 by -0.17 eV, so the values aren't converged to better than that.", "HSE06": 5.06, "HISS": 5.71, "r²SCAN": 4.66}, {"member": "2.1 Å into the Si from interface 1, Si(001) under Si₄O₅N₂ (at Si102, which was bonded to four Si)", "note": "In r²SCAN charge 0 lies 0.18 eV lower, by its relaxation alone, once the defect has moved to a site nearby, which isn't counted here. In charge +2 and +1 the atoms ended in different forms in HSE06 and r²SCAN, so part of their difference is one of structure.", "HSE06": 4.55, "HISS": 5.11, "r²SCAN": 4.22}, {"member": "1.0 Å into the Si from interface 1, Si(001) under Si₄O₅N₂ (at Si110, which was bonded to three Si and one O)", "note": "In r²SCAN charge −1 lies 0.47 eV lower, by its relaxation alone, once the defect has moved to a site nearby, which isn't counted here. In r²SCAN charge −2 lies 0.80 eV lower, by its relaxation alone, once the defect has moved to a site nearby, which isn't counted here. In HSE06's charge +2 the defect's rebonding has left Si116 short of a bond, about 4 Å away and 1.1 Å into the Si from interface 1, Si(001) under Si₄O₅N₂. A carrier on such an atom counts as staying at the defect, but the place given and the model of the images don't follow it there. A cell of twice the area moves HSE06's energy of charge −2 by -0.16 eV, so the values aren't converged to better than that.", "HSE06": 4.45, "HISS": 5.05, "r²SCAN": 4.01}], "agreement": {"margin": 0.05, "all methods": {"on_each_member's_sign": {"agree": 5, "disagree": 0}, "on_each_pair's_order": {"agree": 9, "disagree": 0, "too_close_to_tell": 1}}, "HISS against HSE06": {"on_each_member's_sign": {"agree": 5, "disagree": 0}, "on_each_pair's_order": {"agree": 10, "disagree": 0}, "mean_difference": 0.65, "mean_absolute_difference_as_percent_of_the_mean_size": 14.5, "mean_absolute_difference_in_changes_between_members_as_percent_of_their_mean_size": 14.7}, "r²SCAN against HSE06": {"on_each_member's_sign": {"agree": 5, "disagree": 0}, "on_each_pair's_order": {"agree": 9, "disagree": 0, "too_close_to_tell": 1}, "mean_difference": -0.378, "mean_absolute_difference_as_percent_of_the_mean_size": 8.4, "mean_absolute_difference_in_changes_between_members_as_percent_of_their_mean_size": 9.7}}}, {"quantity": "the formation energy of charge −2, in eV, with atoms exchanged with their elements and the Fermi level at the valence edge of Si", "methods_and_checks": ["Plane-wave PAW DFT, with waves that fade out about a cutoff of 510 eV and end at 561, the one k-point (¼, ¼, ¼) and 0.01 eV of Gaussian smearing. The meta-GGA r²SCAN and the screened hybrid HSE06 each relaxed all the atoms, at a fixed lattice. Each cell is a periodic stack of 200 to 350 atoms or so, and a charge's images are corrected for in a model of layered dielectrics. Each charge has the lowest form that a search found near that site with the charge kept at the defect. Where a level lies outside the stack's gap, one of its charges is only metastable, and may lie several eV over a form that gives its carrier to the bands. A layer's band edges are calculated apart, in the same functional on a k-mesh, and lined up by the potential at its inner atoms. They are the bulk material's, and lack a thin layer's confinement, though a monolayer's are those of the lone sheet. A crystal's have r²SCAN's shift from spin–orbit coupling, which nothing else has, and a glass's lie in the tails of its bands. Against 10 measured levels of dangling bonds at Si and SiC under SiO₂, HSE06 was 0.58 eV off on average (28% of the gap). That failed our check, as it did no better between like cases than predicting no change. On Si its +1/0 levels were on average 0.31 eV too low (28%), and its 0/−1 levels 0.13 eV too high (12%). On SiC those of a C adatom over a second-layer C, which may not be the measured centre, were 2.01 eV too high (62%). Against 46 measured levels of main-group defects in bulk crystals, placed in the middle of such stacks' channels, HSE06 gave a value for 43, and was 0.13 eV off on average (7% of the gap). That missed our marks, but beat predicting no change between like cases. Against 24 measured levels of transition metals placed likewise, HSE06 was 0.18 eV off on average (13% of the gap). That passed our check. Against 9 measured levels in insulators, which are less surely assigned, HSE06 gave a value for 7, and was 0.54 eV off on average (8% of the insulator's calculated gap), mostly too low. That missed our marks, but beat predicting no change between like cases. Against 36 measured valence offsets at insulators, HSE06 was 0.73 eV off on average (36% of their size), mostly too low. That missed our marks, but beat predicting no change between like cases. HSE06's isotropic hyperfine couplings were a median of 22% from 9 measured ones. That missed our marks, but beat predicting no change between like cases."], "members": [{"member": "7.7 Å into the Si from interface 1, Si(001) under Si₄O₅N₂ (at Si66, which was bonded to four Si)", "note": "In r²SCAN charge +1 lies 0.45 eV lower, by its relaxation alone, once the defect has moved to a site nearby, which isn't counted here.", "HSE06": 5.69, "HISS": 6.76, "r²SCAN": 5.08}, {"member": "5.1 Å into the Si from interface 1, Si(001) under Si₄O₅N₂ (at Si89, which was bonded to four Si)", "note": "In r²SCAN charge 0 lies 0.21 eV lower, by its relaxation alone, once the defect has moved to a site nearby, which isn't counted here.", "HSE06": 4.91, "HISS": 5.97, "r²SCAN": 4.35}, {"member": "3.4 Å into the Si from interface 1, Si(001) under Si₄O₅N₂ (at Si94, which was bonded to four Si)", "note": "In HSE06's charge −3 every held start rebonded, so that the defect left the site at which it was made, or spread into the glass. A level to a charge that stayed includes that rearrangement, which needn't be undone when the carrier returns. In r²SCAN charge +2 lies 0.63 eV lower, by its relaxation alone, once the defect has moved to a site nearby, which isn't counted here. In r²SCAN charge +1 lies 0.58 eV lower, by its relaxation alone, once the defect has moved to a site nearby, which isn't counted here. In r²SCAN charge 0 lies 0.37 eV lower, by its relaxation alone, once the defect has moved to a site nearby, which isn't counted here. In r²SCAN charge −1 lies 0.28 eV lower, by its relaxation alone, once the defect has moved to a site nearby, which isn't counted here. In r²SCAN charge −2 lies 0.20 eV lower, by its relaxation alone, once the defect has moved to a site nearby, which isn't counted here. In charge −2 the atoms ended in different forms in HSE06 and r²SCAN, so part of their difference is one of structure. A cell of twice the area moves HSE06's energy of charge −2 by -0.17 eV, so the values aren't converged to better than that.", "HSE06": 6.19, "HISS": 7.21, "r²SCAN": 5.48}, {"member": "2.1 Å into the Si from interface 1, Si(001) under Si₄O₅N₂ (at Si102, which was bonded to four Si)", "note": "In r²SCAN charge 0 lies 0.18 eV lower, by its relaxation alone, once the defect has moved to a site nearby, which isn't counted here. In charge +2 and +1 the atoms ended in different forms in HSE06 and r²SCAN, so part of their difference is one of structure.", "HSE06": 6.0, "HISS": 6.95, "r²SCAN": 5.36}, {"member": "1.0 Å into the Si from interface 1, Si(001) under Si₄O₅N₂ (at Si110, which was bonded to three Si and one O)", "note": "In r²SCAN charge −1 lies 0.47 eV lower, by its relaxation alone, once the defect has moved to a site nearby, which isn't counted here. In r²SCAN charge −2 lies 0.80 eV lower, by its relaxation alone, once the defect has moved to a site nearby, which isn't counted here. In HSE06's charge +2 the defect's rebonding has left Si116 short of a bond, about 4 Å away and 1.1 Å into the Si from interface 1, Si(001) under Si₄O₅N₂. A carrier on such an atom counts as staying at the defect, but the place given and the model of the images don't follow it there. A cell of twice the area moves HSE06's energy of charge −2 by -0.16 eV, so the values aren't converged to better than that.", "HSE06": 5.89, "HISS": 6.98, "r²SCAN": 5.19}], "agreement": {"margin": 0.05, "all methods": {"on_each_member's_sign": {"agree": 5, "disagree": 0}, "on_each_pair's_order": {"agree": 9, "disagree": 0, "too_close_to_tell": 1}}, "HISS against HSE06": {"on_each_member's_sign": {"agree": 5, "disagree": 0}, "on_each_pair's_order": {"agree": 9, "disagree": 0, "too_close_to_tell": 1}, "mean_difference": 1.04, "mean_absolute_difference_as_percent_of_the_mean_size": 18.1, "mean_absolute_difference_in_changes_between_members_as_percent_of_their_mean_size": 11.5}, "r²SCAN against HSE06": {"on_each_member's_sign": {"agree": 5, "disagree": 0}, "on_each_pair's_order": {"agree": 10, "disagree": 0}, "mean_difference": -0.644, "mean_absolute_difference_as_percent_of_the_mean_size": 11.2, "mean_absolute_difference_in_changes_between_members_as_percent_of_their_mean_size": 13.6}}}]}